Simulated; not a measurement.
{"step": "Ir(hfac)(CO)* → Ir(CO)* + hfac*", "abbreviations": {"hfac": "hexafluoroacetylacetonate, C5HO2F6"}, "face": "Ir(111)", "about": "Part of a network of reactions for the thermal atomic layer deposition of Ir on itself. The slab was cut from the crystal at rev-vdW-DF2's lattice (a = 3.859 Å), and is 11.1 Å thick, with its lowest 67% of atoms held. In rev-vdW-DF2's tests of this slab with Cl, CO and an adatom, a finer k-mesh than the energies' moved an energy of adsorption by up to 0.02 eV (1.0%), a wider cell (where the site was the same) by 0.05 eV (2.3%), and more held layers by 0.06 eV (2.9%), where the percentages are of those energies' mean size.", "method": "Plane-wave PAW DFT in our DFT code. rev-vdW-DF2 made the structures and vibrations, from starts that learned potentials proposed, and r²SCAN+rVV10, optB88-vdW and RPBE are single points on those structures. optB88-vdW is close kin to rev-vdW-DF2, so their agreement shows little, and RPBE has no dispersion, so it binds large fragments too weakly. A star marks what is adsorbed. Each fragment is alone in its cell on a clean face, where a film that grows is crowded and rough. Energies are electronic, with no zero-point energy unless they say so. The slab is Ir150, with its lowest 100 atoms held, in a cell of 1.61 nm² by 30 Å, with a dipole correction. Its k-mesh is 2×2 shifted for structures and 3×3 shifted for energies, which are extrapolated from a Gaussian smearing of 0.2 eV. Each energy had a search for lower electronic states. rev-vdW-DF2's also tested for a magnet, and the other methods have spin only where it found one. Wavenumbers are with the slab held still, so by the reduced mass the stretch of a bond to one of its atoms is too low, by up to about half where that atom is much the lighter. Reactants and products are each at their lowest found, and apart, from runs that aren't among those timed here. Atoms count as bonded within 1.22 times the sum of their covalent radii plus 0.1 Å, and hollows of different stacking aren't told apart.", "search": "The learned potential PET-MAD began 32 scans, and refined the lowest, which it also tried at 24 other places. Another learned potential climbed from 32 copies of the lowest tops. DFT tried 1 of the lowest paths, and a lower one may exist. Moves between sites and conformers are taken to be faster than the step. One calculator jumped between all these structures, which is the likely cause of any warning on its trajectory's energy.", "known_errors": ["Against 15 barriers of small molecules on Ru, Rh, Ir and NiAl, derived from measurements (three are those of functionals that match molecular beams, one of them RPBE), the mean absolute error was 0.41 eV (46% of the mean size) in rev-vdW-DF2, 0.50 (55%) in r²SCAN+rVV10, 0.35 (39%) in optB88-vdW and 0.16 (18%) in RPBE. On average rev-vdW-DF2 put the 7 from the gas 0.56 eV (77%) too low, the 5 splittings on the surface 0.29 eV (31%) too low and the 3 recombinations 0.28 eV (22%) too high. In rev-vdW-DF2, 29 differences between them of over 0.2 eV (0.87 on average) were 58% off, and 86% had the right sign. So rev-vdW-DF2 missed our pass mark (0.2 eV and 25%, with differences under 50% off and 85% right in sign). RPBE met it. Trends between faces are barely tested. No measured case had a halogen, a precursor or a large ligand, or was on Mo or a silicide.", "In all 26 whole reactions that were checked against tabulated enthalpies (of metal halides, carbonyls and RuO₄), all four methods put the way from the gaseous precursor to the film too far uphill, by a mean 1.6 to 1.9 eV a molecule (47% to 57% of the mean size). Their spread doesn't show this error, and how it's shared among the steps is unknown.", "A random 162 steps were searched again on PET-MAD alone, about three times as hard and from another seed. In rev-vdW-DF2 its top was over 0.1 eV lower (about 14% of a typical barrier) in 24, and that much higher in 11. Only 10 of the lower ones were converged saddles that lead to the products, and those were at most 0.5 eV lower.", "As a test of the program alone, VASP made r²SCAN+rVV10 single points on the same structures for 1099 steps of smaller fragments without spin. Its barriers differed from our DFT code's by a mean 0.004 eV (0.6% of their mean size), and by at most 0.03."], "outcome": "The top is a saddle that was converged on DFT's forces, with a negative curvature along its mode. DFT relaxations from its two sides gave the structures before and after it. Those could stop at 0.05 eV/Å, so either may be a shelf and no true minimum. It's the highest point of a path of several stages, not all of which DFT followed.", "top_above_the_reactants_eV": {"rev-vdW-DF2": 0.68, "r²SCAN+rVV10": 0.67, "optB88-vdW": 0.74, "RPBE": 0.74, "range": "0.07 eV, 10% of their mean size (0.07 eV without RPBE)"}, "reaction_energy_eV": {"rev-vdW-DF2": 0.27, "r²SCAN+rVV10": 0.24, "optB88-vdW": 0.35, "RPBE": 0.34, "range": "0.11 eV, 37% of their mean size (0.11 eV without RPBE)", "signs": "agree"}, "rates": {"about": "By transition-state theory, at kT/h over the highest in free energy of the top and the two sides, with no tunnelling, diffusion or count of equivalent paths. Where two fragments meet, a constant is per site, and is to be multiplied by both coverages. The adsorbate's atoms vibrate harmonically on a rigid slab, with imaginary modes and those under 50 cm⁻¹ raised to that, which understates the entropy of what is loosely bound.", "°C": [200, 300, 400], "forward": {"rev-vdW-DF2_zero_point_change_to_the_top_eV": -0.05, "rev-vdW-DF2_prefactor_over_the_top_at_300_°C_per_s": "3.4e+12", "log10_rate_constant_per_s": {"rev-vdW-DF2": [5.7, 6.9, 7.8], "r²SCAN+rVV10": [5.9, 7.1, 7.9], "optB88-vdW": [5.1, 6.4, 7.4], "RPBE": [5.1, 6.4, 7.4], "range": [0.8, 0.7, 0.5], "range_without_RPBE": [0.8, 0.7, 0.5]}}, "backward": {"rev-vdW-DF2_zero_point_change_to_the_top_eV": -0.01, "rev-vdW-DF2_prefactor_over_the_top_at_300_°C_per_s": "2.4e+12", "log10_rate_constant_per_s": {"rev-vdW-DF2": [8.1, 8.9, 9.4], "r²SCAN+rVV10": [7.9, 8.7, 9.3], "optB88-vdW": [8.3, 9.1, 9.6], "RPBE": [8.2, 8.9, 9.4], "range": [0.4, 0.4, 0.3], "range_without_RPBE": [0.4, 0.4, 0.3]}}}, "in_rev-vdW-DF2": {"apart": {"Ir(hfac)(CO)*": "Ir to 3 Ir; O to 1 Ir; C to 1 Ir (×2)", "Ir(CO)*": "Ir to 3 Ir", "hfac*": "O to 1 Ir; C to 1 Ir (×3); O to 2 Ir"}, "along_the_path": {"before": {"eV_against_the_top_on_the_structures_mesh": -0.18, "parting_Ir1–O9_Å": 2.33, "bonded": "Ir to 3 Ir; O to 1 Ir (×2); C to 1 Ir (×3)"}, "top": {"eV_against_the_top_on_the_structures_mesh": 0.0, "parting_Ir1–O9_Å": 3.19, "bonded": "Ir to 3 Ir; O to 1 Ir (×2); C to 1 Ir (×3)"}, "after": {"eV_against_the_top_on_the_structures_mesh": -0.23, "parting_Ir1–O9_Å": 3.69, "bonded": "Ir to 3 Ir; O to 1 Ir (×2); C to 1 Ir (×3)"}}, "at_the_top": {"bonds_to_the_slab_Å": {"Ir1–Ir(s)": [2.49, 2.51, 2.79], "O4–Ir(s)": [2.02], "C5–Ir(s)": [2.2], "C6–Ir(s)": [2.16], "C8–Ir(s)": [2.2], "O9–Ir(s)": [2.07]}, "own_bonds_Å": {"Ir1–C2": 1.84, "C2–O3": 1.16, "O4–C5": 1.37, "C5–C6": 1.49, "C6–C8": 1.46, "C8–O9": 1.34, "C8–C10": 1.54, "C10–F11": 1.35, "C10–F12": 1.36, "C10–F13": 1.35, "C5–C14": 1.54, "C14–F15": 1.36, "C14–F16": 1.35, "C14–F17": 1.35}, "bader_charge_e": -0.96, "bader_charges_e": {"Ir1": 0.21, "C2": 0.93, "O3": -1.07, "O4": -0.92, "C5": 0.52, "C6": -0.08, "C8": 0.59, "O9": -0.97, "C10": 1.75, "F11": -0.64, "F12": -0.63, "F13": -0.61, "C14": 1.75, "F15": -0.61, "F16": -0.64, "F17": -0.64}, "work_function_eV": {"clean": 5.75, "with_it": 5.89}, "d_band_centre_of_the_bonded_atoms_when_clean_eV": -2.13, "largest_move_of_a_slab_atom_Å": 0.2, "wavenumbers_cm-1": "19i 25 52 56 60 63 65 67 81 104 113 137 171 187 204 232 241 299 304 363 380 391 394 448 466 479 504 514 518 547 568 605 651 690 726 775 802 920 971 993 1067 1080 1093 1102 1148 1173 1197 1232 1358 1973 3052", "structure_Å": "Ir1 0.00 0.00 2.00; C2 1.11 0.80 3.23; O3 1.88 1.34 3.91; O4 -4.18 1.34 1.94; C5 -5.43 0.80 2.06; C6 -5.42 -0.69 2.17; H7 -6.32 -1.12 2.63; C8 -4.24 -1.55 2.21; O9 -2.95 -1.20 2.12; C10 -4.41 -2.78 3.13; F11 -5.66 -3.30 3.12; F12 -3.55 -3.78 2.81; F13 -4.13 -2.41 4.40; C14 -6.20 1.47 3.21; F15 -5.57 1.22 4.39; F16 -7.46 1.00 3.32; F17 -6.26 2.81 3.07; Ir(s) 0.50 -1.47 0.03; Ir(s) -0.98 1.15 0.02; Ir(s) 1.75 0.98 0.05; Ir(s) -3.70 1.08 0.00; Ir(s) -6.42 1.00 0.11; Ir(s) -5.07 -1.45 0.18; Ir(s) -2.34 -1.36 0.14"}}, "notes": ["Whatever has over nine atoms other than H is in a wider cell than the rest. Each energy is taken against its own cell's clean slab."], "run_times": ["a search for a fragment's poses with the learned potential PET-MAD (167 atoms): 1,485 s on 16 vCPUs (Intel Xeon).", "a search for a step's saddles with the learned potential PET-MAD (167 atoms): 3,966 s on 16 vCPUs (AMD EPYC).", "rev-vdW-DF2 search for a saddle and its ends in our DFT code, with the learned potential PET-MAD choosing the steps, 2 runs (167 atoms): 2,353 to 4,232 s each on 16 vCPUs (Intel Xeon).", "rev-vdW-DF2 relaxation of a slab in our DFT code (150 atoms): 177 s on 16 vCPUs (AMD EPYC).", "a run of our DFT code that needed more memory, 2 runs (150 to 167 atoms): 260 to 694 s each on 16 vCPUs (AMD EPYC, Intel Xeon).", "rev-vdW-DF2 single point on a slab in our DFT code, with a search for lower electronic states, 2 runs (150 to 167 atoms): 962 to 965 s each on 32 vCPUs (AMD EPYC, Intel Xeon).", "r²SCAN+rVV10 single point on a slab in our DFT code, with a search for lower electronic states, 2 runs (150 to 167 atoms): 475 to 961 s each on 16 vCPUs (AMD EPYC, Intel Xeon).", "optB88-vdW single point on a slab in our DFT code, with a search for lower electronic states, 2 runs (150 to 167 atoms): 189 to 351 s each on 16 vCPUs (AMD EPYC).", "RPBE single point on a slab in our DFT code, with a search for lower electronic states, 2 runs (150 to 167 atoms): 123 to 187 s each on 16 vCPUs (AMD EPYC).", "rev-vdW-DF2 single point on a slab in our DFT code, with a search for lower electronic states (150 atoms): 111 s on 16 vCPUs (AMD EPYC).", "searches for saddles and their ends with a learned potential, and not DFT (167 atoms): 27 s on one shared H100.", "rev-vdW-DF2 force constants of an adsorbate by finite differences in our DFT code, 3 runs (167 atoms): 2,466 to 6,731 s each on 16 vCPUs (AMD EPYC, Intel Xeon)."]}